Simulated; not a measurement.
{"formula": "ZrTiSi2", "space_group": "P2_1/m", "property": "Bader charges", "method": {"name": "r²SCAN, with Bader's analysis of the density", "program": "our DFT code", "known_error": "In our tests on over 100 crystals, our DFT code's and VASP's mean charges of an element differed by 0.01 e in the median, and by about 0.3 e at most, in perchlorates, where our DFT code's match a calculation with all the electrons."}, "notes": ["A Bader charge is not an oxidation state: in a salt it's usually smaller, and in an alloy it also counts how the atoms share the space.", "Our own script averages the atoms' charges, and gives any maximum of the density on a bond between two like atoms of a non-metal or metalloid to those atoms.", "Electrons between the atoms, as in an electride, count as an atom's unless the density has a maximum there."], "structure": {"cell": {"a": 5.17, "b": 3.711, "c": 6.795, "beta": 91.18}, "sites": [["Zr", "2e", 0.1289, 0.25, 0.178], ["Ti", "2e", 0.3746, 0.25, 0.6755], ["Si", "2e", 0.6357, 0.25, 0.0498], ["Si", "2e", 0.8514, 0.25, 0.5354]], "relaxed_in": "r²SCAN", "starting_structure": "a calculated one from the Open Quantum Materials Database"}, "values": {"mean_charges_e": {"Zr": 1.34, "Ti": 1.25, "Si": -1.3}, "mean_basin_volumes_Å3": {"Zr": 14.4, "Ti": 11.3, "Si": 19.7}}, "ground_state": {"method": "r²SCAN", "program": "our DFT code", "energy_above_hull_meV_per_atom": 38, "magnetic_order": "none"}, "notes_on_the_results": {"notes": ["The remaining notes are on the crystal's structure and ground state.", "Another structure of this formula, one from OQMD in space group Pmn2_1, lies 17 meV per atom below the crystal."]}, "run_times": {"this_property": ["Our DFT code, r²SCAN single point with Bader charges (8 atoms, 700 k-points): 8 s on 16 vCPUs (AMD EPYC)."]}}